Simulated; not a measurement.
{"formula": "Sc8PtAg2", "space_group": "C2/m", "property": "orbital make-up of the electronic states", "method": {"name": "r²SCAN, with Löwdin's projections of the states", "program": "our DFT code", "known_error": "In our tests on 61 crystals, our DFT code and VASP agreed within 0.05 eV on a centre and 1 point on a share nine times in ten, but another choice of orbitals often changes a share by 10 to 60% of itself, and typically moves a centre by 0.1 eV, or by 0.3 for an early metal's d and 0.7 for a metal's p."}, "notes": ["Our DFT code projects the states on free atoms' orbitals, made orthogonal by Löwdin's method, and our own script averages over energy, so counts and shares are approximate.", "A shell's centre is the mean energy of the middle 80% of its filled states, over all its element's atoms, and its marks are the means around their 10% and 90% points. Its count includes its share of the bonds, so a formally empty shell has one too.", "Energies are from the Fermi level, and states are counted down to −12 eV, or −17 for Sc 3d. A shell may have gaps between its marks, so its centre is a mean and needn't be a level. Weight in a distant band can pull a mark far out, and the centre too.", "Densities of states are of both spins, and are converged to about 5%, except beside narrow peaks and in dips. Those at the Fermi level are averaged over about 0.1 eV, so beside a steep edge they take in its tail.", "The rest of the states lies in shells that aren't named, such as most elements' outer s, or in no orbital, as between the atoms. Most metals' empty p shells aren't projected on, so their neighbours' counts and shares take in part of that weight.", "The d shell of Sc is wide enough to take in part of the neighbours' states, so its weight in the filled states and at the Fermi level can be too high.", "These states are calculated without spin–orbit coupling, which would split Pt 5d.", "The remaining notes are on the crystal's structure and ground state.", "r²SCAN can give a metal moments that are too large, or that the real one lacks, and can choose the wrong order."], "values": {"filled_shells": {"Sc 3d": {"electrons_per_atom": 1.9, "centre_eV": -1.38, "lower_mark_eV": -4.4, "upper_mark_eV": -0.3}, "Pt 5d": {"electrons_per_atom": 8.9, "centre_eV": -4.13, "lower_mark_eV": -4.3, "upper_mark_eV": -3.8}, "Ag 4d": {"electrons_per_atom": 9.6, "centre_eV": -5.55, "lower_mark_eV": -5.7, "upper_mark_eV": -5.4}}, "states_at_the_fermi_level_per_eV_per_atom": 0.45, "mean_states_per_eV_per_atom_in_ranges_from_the_fermi_level": {"−1.5 to 0 eV": 0.81, "−0.3 to 0 eV": 0.57, "0 to 0.3 eV": 0.6, "0 to 1.5 eV": 1.45}, "shares_at_the_fermi_level_percent": {"Sc 3d": 78, "Pt 5d": 3, "Ag 4d": 2, "the rest": 18}, "states_at_the_fermi_level_per_eV_per_atom_of_its_element": {"Sc 3d": 0.48, "Pt 5d": 0.13, "Ag 4d": 0.037}}, "structure": {"cell": {"a": 16.157, "b": 4.86, "c": 6.433, "beta": 108.76}, "sites": [["Sc", "4i", 0.092, 0, 0.4409], ["Sc", "4i", 0.1633, 0, 0.9652], ["Sc", "4i", 0.3033, 0, 0.7004], ["Sc", "4i", 0.475, 0, 0.2192], ["Pt", "2a", 0, 0, 0], ["Ag", "4i", 0.3182, 0, 0.2941]], "relaxed_in": "r²SCAN", "starting_structure": "a calculated one from the Alexandria database"}, "ground_state": {"method": "r²SCAN", "program": "our DFT code", "energy_above_hull_meV_per_atom": 29, "magnetic_order": "antiferromagnetic"}, "notes_on_the_results": {"notes": ["Within 1.5 eV of the Fermi level the density of states, per eV and atom and averaged over about 0.1 eV, is highest (2.12) at +0.70 eV. Within 1.5 eV of the Fermi level it is lowest (0.45) at the Fermi level."]}, "run_times": {"this_property": ["Our DFT code, r²SCAN single point with density of states (22 atoms, 126 k-points, 700-point k-mesh for the density of states, spin-polarised): 20 min on 16 vCPUs (AMD EPYC)."]}}